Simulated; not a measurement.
{"film": "amorphous In–Ga oxide (In:Ga = 1:5)", "defect": "an oxygen vacancy", "method": "Plane-wave PAW DFT in VASP 6.6.1, with the potentials In_d, Ga_d_GW, Zn, O and H, at 450 eV, in a periodic amorphous cell of about 72 metal atoms, made self-consistent at the one k-point (¼, ¼, ¼). Each run begins with a rough one in PBEsol, which in a charged cell gives a BRMIX warning, as it starts from neutral atoms. Every run is a single point at a structure that r²SCAN relaxed in our DFT code, in a cell that a learned potential had quenched. A defect's structure is a minimum from a search about one site. It needn't be the lowest there, nor its charge the stable one. The cell has one defect for about 100 O, and a uniform background cancels any charge. Its O are matched to the perfect film's by the least movement, which also names any vacant site, and a distance from the defect is from the nearest of that site and its H. r²SCAN and LAK are meta-GGAs, and HSE06 is a screened hybrid. A hyperfine coupling, as ESR or ENDOR sees it, is between the cell's one unpaired electron and a nucleus, with the atoms at rest, scalar relativity and no spin–orbit coupling. It has an isotropic (Fermi contact) part and a dipolar one, and its principal values include both. The core's polarisation is included for O, and left out for the metals. The nuclear g-factors are 5.586 for ¹H, −0.758 for ¹⁷O, 1.231 for ¹¹⁵In, 1.344 for ⁶⁹Ga and 0.350 for ⁶⁷Zn, from PySCF's table. An atom's spin is that within its own sphere, so the atoms' spins add up to less than one, and H's small sphere holds only about 37% of a neutral H atom's. The spread is the share of the atoms over which the spin lies, by the participation ratio of their spins' sizes. The pattern's standard deviation is that in field of all the ESR lines together, resolved splittings included, from the couplings of all the cell's In, Ga and H, taken as those isotopes, over all directions, at a g of 2 and in a much greater field. It isn't one line's width, and where one nucleus gives most of it, ESR may see separate lines. In, Ga and Zn count as bonded to O within 2.65, 2.35 and 2.5 Å, and to H within 2.45, 2.2 and 2.25, and H to O within 1.3.", "film's_making": "The film is modelled by 8 cubic, periodic and stoichiometric cells of 180 atoms, with no surface and no hydrogen of their own. A learned potential cooled each from a melt, at 10 K/ps from 1,900 to 700 K, at no pressure. r²SCAN relaxed the cells to zero pressure, though a cube keeps a shear stress of about 1 GPa, and aged them: it put a vacancy (neutral, and +2) or a proton at each O, or a hydride beside each metal atom, relaxed, undid that and relaxed again, and kept any form that was over 0.04 eV lower with no O–O or metal–metal bond. A wider search can still find lower ones. A sputtered or ALD film isn't made so, and its structure may differ.", "known_errors": "Such a form is almost never the stable one, and many sites have none. Of about 2,100, 99% lay over the mean of the two neighbouring charges in HSE06, and a neutral H atom by 1.7 to 3.2 eV. In eight small radicals in r²SCAN, each element's largest principal values were on average within 3% of those of PySCF with all electrons. In another, whose spin lies in a p orbital of O, r²SCAN's isotropic part there was 50% too large, and HSE06's 4%. At a Zn with spin in its d shell, the core's term that is left out can exceed the isotropic coupling. In six defects' cells in r²SCAN, four k-points moved the largest isotropic coupling by at most 3%, though in three the gap closed, so a larger cell, which wasn't tried, might not hold the electron so. LAK's and HSE06's values are at r²SCAN's structure, and would differ at their own. No second code has repeated a film.", "lab_check": "Against the largest principal values at ten nuclei, of interstitial Zn in ZnSe, H in CaF₂, muonium in MgO and the radicals ZnH, GaO and InO, HSE06's median miss was 5%, with eight within 30%, which passes our bars of 15% and three quarters. r²SCAN's was 5%, and LAK's 6%. But the only Ga and In among them, in GaO and InO, were 46 and 68% too small in HSE06, 30 and 44% in r²SCAN, and 10 and 12% in LAK. We found no measured coupling of a vacancy, or in a film.", "series": "Hyperfine couplings: oxygen vacancies in amorphous In–Ga oxide (In:Ga = 1:5)", "cell": {"name": "cell 5, site 150", "atoms_with_no_defect": "In12 Ga60 O108", "side_Å": 12.96, "film's_density_g/cm³": 5.5}, "charge": "+1", "metals_about_the_vacant_site_in_the_perfect_film": "Ga3", "atoms_within_4_Å_of_the_defect_or_described_below,_by_their_numbers_in_this_cell,_xyz_in_Å": "the vacant site: 0.00 0.00 0.00; Ga 52: -1.64 -0.81 -0.43; Ga 58: 0.78 -0.82 1.63; Ga 21: 1.49 0.91 -1.60; O 106: 2.47 0.30 -0.22; O 115: 0.60 2.42 -1.04; O 142: -2.62 0.82 -0.54; O 124: -1.36 1.86 1.73; O 102: -1.14 -2.15 -1.57; Ga 53: -0.16 2.82 0.64; O 178: 0.71 -0.25 -2.84; O 121: 1.66 -2.31 0.97; O 81: -2.51 -1.53 0.94; O 157: -0.40 -1.17 3.02; O 118: 1.18 2.49 1.91; O 145: 2.38 -0.24 2.35; O 164: -1.93 0.25 -2.98; In 4: 3.00 1.65 1.33; Ga 48: -3.06 1.84 0.96; Ga 37: -0.06 -2.06 -3.10; Ga 60: -2.43 1.82 -2.16; O 78: -1.73 3.32 -1.22; Ga 23: 0.87 -3.86 0.37; In 7: 4.47 -0.22 -0.85; In 9: -4.39 -1.10 1.64", "electrons": "one more than O²⁻, OH⁻, H⁻ and H₂ need", "spin's_spread": {"r²SCAN": 0.044, "LAK": 0.047, "HSE06": 0.041}, "atom_with_the_most_spin_in_its_sphere": {"r²SCAN": "Ga 58", "LAK": "Ga 58", "HSE06": "Ga 58"}, "nuclei,_which_are_any_H_and_the_atoms_with_the_most_spin_or_contact_density": [{"nucleus": "⁶⁹Ga of atom 58", "neighbours": "O at 1.85, 1.85 and 1.85 Å; nearest metal Ga at 2.78 Å", "from_the_defect_Å": 1.99, "in_the_perfect_film": "O at 1.85, 1.87, 1.87 and 1.88 Å; nearest metal Ga at 2.78 Å", "moved_from_there_Å": 0.14, "spin_in_s,_p_and_d": {"r²SCAN": "0.068 0.085 0.008", "LAK": "0.067 0.081 0.007", "HSE06": "0.067 0.086 0.009"}, "isotropic_coupling_MHz": {"r²SCAN": 1299, "LAK": 1299, "HSE06": 1262}, "principal_values_MHz": {"r²SCAN": [1242, 1246, 1409], "LAK": [1239, 1242, 1414], "HSE06": [1204, 1207, 1374]}}, {"nucleus": "⁶⁹Ga of atom 52", "neighbours": "O at 1.78, 1.83 and 1.90 Å; nearest metal Ga at 3.19 Å", "from_the_defect_Å": 1.88, "in_the_perfect_film": "O at 1.80, 1.87, 1.87 and 1.94 Å; nearest metal Ga at 3.13 Å", "moved_from_there_Å": 0.11, "spin_in_s,_p_and_d": {"r²SCAN": "0.034 0.053 0.013", "LAK": "0.032 0.050 0.013", "HSE06": "0.033 0.054 0.014"}, "isotropic_coupling_MHz": {"r²SCAN": 637, "LAK": 614, "HSE06": 604}, "principal_values_MHz": {"r²SCAN": [597, 600, 714], "LAK": [572, 575, 697], "HSE06": [563, 566, 682]}}, {"nucleus": "¹⁷O of atom 121", "neighbours_(and_how_many_O_each_metal_has)": "Ga at 1.83 Å (4 O), Ga at 1.85 Å (3 O), Ga at 2.02 Å (5 O)", "from_the_defect_Å": 3.01, "in_the_perfect_film": "Ga at 1.83 Å (4 O), Ga at 1.87 Å (4 O), Ga at 2.00 Å (5 O)", "moved_from_there_Å": 0.02, "spin_in_s,_p_and_d": {"r²SCAN": "0.004 0.044 0.000", "LAK": "0.004 0.047 0.000", "HSE06": "0.004 0.042 0.000"}, "isotropic_coupling_MHz": {"r²SCAN": -30.8, "LAK": -32.5, "HSE06": -29.8}, "principal_values_MHz": {"r²SCAN": [-21.7, -22.0, -48.8], "LAK": [-23.3, -23.5, -50.6], "HSE06": [-20.9, -21.3, -47.3]}}, {"nucleus": "¹⁷O of atom 81", "neighbours_(and_how_many_O_each_metal_has)": "Ga at 1.78 Å (3 O), In at 2.05 Å (5 O), In at 2.14 Å (6 O)", "from_the_defect_Å": 3.09, "in_the_perfect_film": "Ga at 1.80 Å (4 O), In at 2.04 Å (5 O), In at 2.14 Å (6 O)", "moved_from_there_Å": 0.07, "spin_in_s,_p_and_d": {"r²SCAN": "0.003 0.043 0.000", "LAK": "0.003 0.045 0.000", "HSE06": "0.003 0.039 0.000"}, "isotropic_coupling_MHz": {"r²SCAN": -25.9, "LAK": -27.5, "HSE06": -25.0}, "principal_values_MHz": {"r²SCAN": [-16.8, -17.2, -43.6], "LAK": [-18.6, -19.1, -45.0], "HSE06": [-16.6, -16.9, -41.5]}}, {"nucleus": "¹¹⁵In of atom 9", "neighbours": "O at 2.05, 2.07, 2.10, 2.16 and 2.18 Å; nearest metal Ga at 2.99 Å", "from_the_defect_Å": 4.82, "in_the_perfect_film": "O at 2.04, 2.08, 2.11, 2.17 and 2.19 Å; nearest metal Ga at 3.00 Å", "moved_from_there_Å": 0.08, "spin_in_s,_p_and_d": {"r²SCAN": "0.002 0.002 0.001", "LAK": "0.002 0.002 0.001", "HSE06": "0.002 0.002 0.001"}, "isotropic_coupling_MHz": {"r²SCAN": 50.9, "LAK": 43.9, "HSE06": 47.9}, "principal_values_MHz": {"r²SCAN": [48.2, 48.6, 55.8], "LAK": [41.1, 41.6, 49.0], "HSE06": [45.3, 45.7, 52.7]}}, {"nucleus": "¹¹⁵In of atom 7", "neighbours": "O at 2.07, 2.12, 2.13, 2.15 and 2.19 Å; nearest metal Ga at 3.05 Å", "from_the_defect_Å": 4.55, "in_the_perfect_film": "O at 2.06, 2.07, 2.13, 2.14 and 2.21 Å; nearest metal Ga at 3.06 Å", "moved_from_there_Å": 0.07, "spin_in_s,_p_and_d": {"r²SCAN": "0.002 0.001 0.001", "LAK": "0.002 0.001 0.001", "HSE06": "0.002 0.001 0.001"}, "isotropic_coupling_MHz": {"r²SCAN": 54.6, "LAK": 46.7, "HSE06": 48.0}, "principal_values_MHz": {"r²SCAN": [52.8, 53.0, 58.1], "LAK": [44.7, 44.9, 50.6], "HSE06": [46.3, 46.4, 51.3]}}], "ESR_pattern's_standard_deviation_mT": {"whole": {"r²SCAN": 58.5, "LAK": 58.0, "HSE06": 56.5}, "without_the_nucleus_that_adds_most": {"r²SCAN": 26.9, "LAK": 25.7, "HSE06": 25.4}}, "run_times": ["r²SCAN single point with spin, and hyperfine couplings, in VASP (179 atoms): 1,785 s on 16 vCPUs (AMD EPYC).", "LAK single point with spin, and hyperfine couplings, in VASP (179 atoms): 2,038 s on 16 vCPUs (Intel Xeon).", "HSE06 single point with spin, and hyperfine couplings, in VASP (179 atoms): 2,970 s on 32 vCPUs (Intel Xeon)."]}